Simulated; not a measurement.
{"step": "CH3C(O)CHCCHC* → CH2C(O)CHCCHC* + H*", "face": "Ir(111)", "about": "Part of a network of reactions for the thermal atomic layer deposition of Ir on itself. The slab was cut from the crystal at rev-vdW-DF2's lattice (a = 3.859 Å), and is 11.1 Å thick, with its lowest 67% of atoms held. In rev-vdW-DF2's tests of this slab with Cl, CO and an adatom, a finer k-mesh than the energies' moved an energy of adsorption by up to 0.02 eV (1.0%), a wider cell (where the site was the same) by 0.05 eV (2.3%), and more held layers by 0.06 eV (2.9%), where the percentages are of those energies' mean size.", "method": "Plane-wave PAW DFT in our DFT code. rev-vdW-DF2 made the structures and vibrations, from starts that learned potentials proposed, and r²SCAN+rVV10, optB88-vdW and RPBE are single points on those structures. optB88-vdW is close kin to rev-vdW-DF2, so their agreement shows little, and RPBE has no dispersion, so it binds large fragments too weakly. A star marks what is adsorbed. Each fragment is alone in its cell on a clean face, where a film that grows is crowded and rough. Energies are electronic, with no zero-point energy unless they say so. The slab is Ir96, with its lowest 64 atoms held, in a cell of 1.03 nm² by 30 Å, with a dipole correction. Its k-mesh is 2×2 shifted for structures and 3×3 shifted for energies, which are extrapolated from a Gaussian smearing of 0.2 eV. Each energy had a search for lower electronic states. rev-vdW-DF2's also tested for a magnet, and the other methods have spin only where it found one. Wavenumbers are with the slab held still, so by the reduced mass the stretch of a bond to one of its atoms is too low, by up to about half where that atom is much the lighter. Reactants and products are each at their lowest found, and apart, from runs that aren't among those timed here. Atoms count as bonded within 1.22 times the sum of their covalent radii plus 0.1 Å, and hollows of different stacking aren't told apart.", "search": "The learned potential PET-MAD began 18 scans and 40 guesses with the bonds half made, and refined the lowest, which it also tried at 24 other places. Another learned potential climbed from 32 copies of the lowest tops. DFT tried 4 of the lowest paths, and a lower one may exist. Moves between sites and conformers are taken to be faster than the step. One calculator jumped between all these structures, which is the likely cause of any warning on its trajectory's energy.", "known_errors": ["Against 15 barriers of small molecules on Ru, Rh, Ir and NiAl, derived from measurements (three are those of functionals that match molecular beams, one of them RPBE), the mean absolute error was 0.41 eV (46% of the mean size) in rev-vdW-DF2, 0.50 (55%) in r²SCAN+rVV10, 0.35 (39%) in optB88-vdW and 0.16 (18%) in RPBE. On average rev-vdW-DF2 put the 7 from the gas 0.56 eV (77%) too low, the 5 splittings on the surface 0.29 eV (31%) too low and the 3 recombinations 0.28 eV (22%) too high. In rev-vdW-DF2, 29 differences between them of over 0.2 eV (0.87 on average) were 58% off, and 86% had the right sign. So rev-vdW-DF2 missed our pass mark (0.2 eV and 25%, with differences under 50% off and 85% right in sign). RPBE met it. Trends between faces are barely tested. No measured case had a halogen, a precursor or a large ligand, or was on Mo or a silicide.", "A random 162 steps were searched again on PET-MAD alone, about three times as hard and from another seed. In rev-vdW-DF2 its top was over 0.1 eV lower (about 14% of a typical barrier) in 24, and that much higher in 11. Only 10 of the lower ones were converged saddles that lead to the products, and those were at most 0.5 eV lower.", "As a test of the program alone, VASP made r²SCAN+rVV10 single points on the same structures for 1099 steps of smaller fragments without spin. Its barriers differed from our DFT code's by a mean 0.004 eV (0.6% of their mean size), and by at most 0.03."], "outcome": "The top is a saddle that was converged on DFT's forces, with a negative curvature along its mode. DFT relaxations from its two sides gave the structures before and after it. Those could stop at 0.05 eV/Å, so either may be a shelf and no true minimum.", "top_above_the_reactants_eV": {"rev-vdW-DF2": 0.77, "r²SCAN+rVV10": 0.67, "optB88-vdW": 0.9, "RPBE": 1.13, "range": "0.46 eV, 53% of their mean size (0.23 eV without RPBE)"}, "reaction_energy_eV": {"rev-vdW-DF2": -0.15, "r²SCAN+rVV10": -0.31, "optB88-vdW": -0.08, "RPBE": 0.2, "range": "0.51 eV, 276% of their mean size (0.23 eV without RPBE)", "signs": "differ, but only by RPBE's"}, "rates": {"about": "By transition-state theory, at kT/h over the highest in free energy of the top and the two sides, with no tunnelling, diffusion or count of equivalent paths. Where two fragments meet, a constant is per site, and is to be multiplied by both coverages. The adsorbate's atoms vibrate harmonically on a rigid slab, with imaginary modes and those under 50 cm⁻¹ raised to that, which understates the entropy of what is loosely bound.", "°C": [200, 300, 400], "forward": {"rev-vdW-DF2_zero_point_change_to_the_top_eV": -0.15, "rev-vdW-DF2_prefactor_over_the_top_at_300_°C_per_s": "1.2e+12", "log10_rate_constant_per_s": {"rev-vdW-DF2": [5.4, 6.6, 7.4], "r²SCAN+rVV10": [6.4, 7.4, 8.2], "optB88-vdW": [4.1, 5.5, 6.5], "RPBE": [1.5, 3.4, 4.7], "range": [4.9, 4.0, 3.5], "range_without_RPBE": [2.3, 1.9, 1.7]}}, "backward": {"rev-vdW-DF2_zero_point_change_to_the_top_eV": -0.03, "rev-vdW-DF2_prefactor_over_the_top_at_300_°C_per_s": "1.1e+13", "log10_rate_constant_per_s": {"rev-vdW-DF2": [3.5, 5.2, 6.4], "r²SCAN+rVV10": [2.9, 4.7, 6.0], "optB88-vdW": [2.9, 4.7, 6.0], "RPBE": [3.4, 5.1, 6.3], "range": [0.6, 0.5, 0.4], "range_without_RPBE": [0.6, 0.5, 0.4]}}}, "in_rev-vdW-DF2": {"apart": {"CH3C(O)CHCCHC*": "C to 3 Ir; C to 1 Ir (×2); C to 2 Ir; O to 1 Ir", "CH2C(O)CHCCHC*": "C to 3 Ir; C to 1 Ir (×3); C to 2 Ir; O to 1 Ir", "H*": "H to 1 Ir"}, "along_the_path": {"before": {"eV_against_the_top_on_the_structures_mesh": -0.75, "parting_C8–H9_Å": 1.1, "bonded": "C to 3 Ir; C to 1 Ir (×2); C to 2 Ir; O to 1 Ir"}, "top": {"eV_against_the_top_on_the_structures_mesh": 0.0, "parting_C8–H9_Å": 1.46, "bonded": "C to 3 Ir; C to 1 Ir (×4); C to 2 Ir; H to 1 Ir; O to 1 Ir"}, "after": {"eV_against_the_top_on_the_structures_mesh": -0.79, "parting_C8–H9_Å": 3.19, "bonded": "C to 3 Ir; C to 1 Ir (×3); C to 2 Ir; H to 2 Ir; O to 1 Ir"}}, "at_the_top": {"bonds_to_the_slab_Å": {"C1–Ir(s)": [1.97, 2.03, 2.12], "C2–Ir(s)": [2.19], "C4–Ir(s)": [2.06, 2.33], "C5–Ir(s)": [2.18], "C7–Ir(s)": [2.5], "C8–Ir(s)": [2.33], "H9–Ir(s)": [1.65], "O12–Ir(s)": [2.07]}, "own_bonds_Å": {"C1–C2": 1.45, "C2–C4": 1.46, "C4–C5": 1.48, "C5–C7": 1.45, "C7–C8": 1.5, "C7–O12": 1.31}, "bader_charge_e": -0.8, "bader_charges_e": {"C1": -0.37, "C2": -0.06, "C4": -0.16, "C5": -0.1, "C7": 0.7, "C8": -0.1, "O12": -1.04}, "work_function_eV": {"clean": 5.75, "with_it": 4.71}, "d_band_centre_of_the_bonded_atoms_when_clean_eV": -2.13, "largest_move_of_a_slab_atom_Å": 0.18, "wavenumbers_cm-1": "789i 136 164 236 237 311 329 363 391 443 462 469 518 550 571 640 664 814 840 855 884 1025 1073 1102 1136 1139 1164 1272 1318 1344 1395 1983 2945 3013 3031 3060", "structure_Å": "C1 0.00 0.00 1.29; C2 0.27 1.16 2.11; H3 -0.41 1.46 2.92; C4 1.37 2.02 1.71; C5 1.32 3.44 2.13; H6 0.45 3.77 2.71; C7 2.47 4.32 2.14; C8 2.32 5.79 2.41; H9 2.93 6.90 1.69; H10 1.30 6.10 2.68; H11 3.05 6.09 3.18; O12 3.70 3.88 2.07; Ir(s) -1.52 -0.72 0.15; Ir(s) -0.23 1.70 0.04; Ir(s) 1.29 -0.82 0.04; Ir(s) 2.58 1.57 0.10; Ir(s) 1.16 4.03 0.04; Ir(s) 2.56 6.39 0.17; Ir(s) 3.99 3.95 0.02"}}, "run_times": ["a search for a fragment's poses with the learned potential PET-MAD (108 atoms): 947 s on 16 vCPUs (AMD EPYC).", "a search for a step's saddles with the learned potential PET-MAD (108 atoms): 943 s on 16 vCPUs (AMD EPYC).", "rev-vdW-DF2 search for a saddle and its ends in our DFT code, with the learned potential PET-MAD choosing the steps, 2 runs (108 atoms): 932 to 2,192 s each on 16 vCPUs (AMD EPYC).", "rev-vdW-DF2 relaxation of a slab in our DFT code (96 atoms): 58 s on 16 vCPUs (AMD EPYC).", "rev-vdW-DF2 single point on a slab in our DFT code, with a search for lower electronic states, 3 runs (96 to 108 atoms): 37 to 757 s each on 16 vCPUs (AMD EPYC).", "r²SCAN+rVV10 single point on a slab in our DFT code, with a search for lower electronic states, 2 runs (96 to 108 atoms): 276 to 345 s each on 16 vCPUs (AMD EPYC).", "optB88-vdW single point on a slab in our DFT code, with a search for lower electronic states, 2 runs (96 to 108 atoms): 70 to 115 s each on 16 vCPUs (AMD EPYC).", "RPBE single point on a slab in our DFT code, with a search for lower electronic states, 2 runs (96 to 108 atoms): 52 to 83 s each on 16 vCPUs (AMD EPYC).", "searches for saddles and their ends with a learned potential, and not DFT (108 atoms): 11 s on one shared H100.", "rev-vdW-DF2 force constants of an adsorbate by finite differences in our DFT code, 2 runs (108 atoms): 1,305 to 1,465 s each on 16 vCPUs (AMD EPYC)."]}